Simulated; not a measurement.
{"formula": "NiAu2ScO6", "space_group": "C2/c", "property": "band gap", "method": {"name": "HSE06, without phonons or spin–orbit coupling", "program": "dft", "known_error": "In our tests HSE06 and r²SCAN disagreed on which magnets are half-metals, as on Co₂MnSi and Co₂FeSi, and we have no test of one spin's gap against measurement."}, "notes": ["HSE06 exaggerates a metal's splitting of the spins, and can make a half-metal of one that really has no such gap, or no moments.", "The calculation keeps the crystal's symmetry, so it could miss a gap that needs orbitals or charges to order, or atoms to pair.", "The remaining notes are on the crystal's structure and ground state.", "r²SCAN+U can choose the wrong magnetic order, or give one to a crystal that really has none."], "caution": "The crystal's structure or ground state is in some doubt; see the notes after the results.", "structure": {"cell": {"a": 12.358, "b": 7.378, "c": 5.764, "beta": 108.94}, "sites": [["Ni", "4e", 0, 0.2082, 0.25], ["Au", "8f", 0.2457, 0.1405, 0.7379], ["Sc", "4e", 0, 0.6268, 0.25], ["O", "8f", 0.0807, 0.1924, 0.5984], ["O", "8f", 0.0878, 0.4105, 0.1395], ["O", "8f", 0.1884, 0.111, 0.2136]], "relaxed_in": "r²SCAN+U (U = 2.4 eV on Ni)", "starting_structure": "a calculated one from the Alexandria database"}, "values": {"band_gap_eV": 0.0, "gap_of_one_spin_eV": 2.66, "sizes_of_the_largest_moments_within_atomic_spheres_μB": {"Ni": 1.58, "O": 0.26}}, "ground_state": {"method": "r²SCAN+U", "program": "dft", "energy_above_hull_meV_per_atom": 161, "band_gap_eV": 0.0, "band_gap_with_spin_orbit_eV": 0.0, "magnetic_order": "ferromagnetic"}, "notes_on_the_results": {"notes": ["The valence and conduction bands overlap, by at least 0.37 eV.", "It is a half-metal in HSE06: the minority spin has a gap of 2.66 eV, with the Fermi level about 0.7 eV above the gap's lower edge.", "In r²SCAN+U it is a half-metal too.", "The remaining notes are on the crystal's structure and ground state.", "The crystal comes out as a metal with its U, which suits insulators: a U favours moments, and an order of charges or orbitals that would open a gap can be missed."]}, "run_times": {"this_property": ["HSE06 single point with band energies, 3 runs (20 atoms, 60 k-points, spin-polarised): from 76 s (bands at 1 k-point) to 92 s (bands at 10 k-points) on 16 vCPUs (AMD EPYC), summing to 4.2 min.", "PBEsol+U single point, 2 runs (20 atoms, 12 k-points, spin-polarised): 11 to 12 s each on 4 vCPUs (AMD EPYC).", "PBEsol+U search for the lowest filling of the orbitals (20 atoms, 12 k-points, spin-polarised, light settings): 41 s on 4 vCPUs (AMD EPYC).", "Together these used 71 vCPU-minutes."]}}